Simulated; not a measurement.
{"formula": "BaAgAuGeSe4", "space_group": "C2", "property": "Seebeck coefficient against doping and temperature", "of": {"carriers": "electrons"}, "method": {"name": "Boltzmann equation at a constant relaxation time, on r²SCAN's bands with spin–orbit coupling and without rVV10", "program": "The DFT code and BoltzTraP2 26.3.1", "known_error": "In our tests on 18 doped crystals with gaps under 1 eV in r²SCAN, it missed 76 measured coefficients by 24 μV/K in the median, and nine in ten by under 100."}, "notes": ["BoltzTraP2 interpolated the bands from 194 k-points that symmetry leaves distinct, and misses further points near the edges by about 1 meV.", "The undoped values hang on the gap, and the coefficient above all on the assumption that electrons and holes have the same relaxation time. At 300 K they hold only for a perfect crystal, since a real one's defects can outnumber so few carriers.", "Each mass is that of one parabolic band with as many electrons and the same conductivity or Seebeck coefficient. Those are of the electrons alone, and count the undoped crystal's own among them.", "The values without an axis are for grains of all orientations side by side. In so low a symmetry the axes are the conductivity's principal ones, which are found anew at each doping and temperature.", "While one sign of carrier conducts, the coefficient depends on how the relaxation time changes with energy, and not on its length. The second set of values has scattering in proportion to the density of states, which in doped crystals missed measurements by more, nearly always falling short, and sometimes had the wrong sign.", "Doping only moves the Fermi level in the static crystal's bands, which is crude at 10²¹ per cm³. Phonon drag and polarons are left out, and whether the crystal can be so doped or so heated isn't calculated.", "The remaining notes are on the crystal's structure and ground state.", "r²SCAN+rVV10 puts Cu's and Ag's filled d levels too high, so such a compound's gap is typically 0.6 to 1.1 eV too narrow, and can close."], "caution": "Some of these results are doubtful; see the notes after them.", "structure": {"cell": {"a": 9.983, "b": 8.336, "c": 6.89, "beta": 131.18}, "sites": [["Ag", "2a", 0, 0, 0], ["Ba", "2b", 0, 0.6793, 0.5], ["Au", "2a", 0, 0.3456, 0], ["Ge", "2b", 0, 0.175, 0.5], ["Se", "4c", 0.1827, 0.3394, 0.8778], ["Se", "4c", 0.1869, 0.0111, 0.4899]], "relaxed_in": "r²SCAN+rVV10", "starting_structure": "a calculated one from the Open Quantum Materials Database"}, "values": {"net_doping_per_cm3": [1e+18, 1e+19, 1e+20, 1e+21], "seebeck_coefficient_microvolt_per_K": {"300 K": [-419, -226, -75, -47], "600 K": [-244, -312, -146, -74], "900 K": [-4, -245, -207, -93]}, "seebeck_coefficient_with_scattering_by_density_of_states_microvolt_per_K": {"300 K": [-377, -188, -41, 30], "600 K": [-150, -254, -83, 32], "900 K": [84, -136, -120, 18]}, "seebeck_coefficient_by_axis_microvolt_per_K": {"best conducting": {"300 K": [-415, -222, -71, -53], "600 K": [-310, -305, -135, -80], "900 K": [131, -270, -192, -97]}, "second": {"300 K": [-418, -225, -77, -39], "600 K": [-244, -318, -154, -65], "900 K": [-82, -289, -218, -82]}, "third": {"300 K": [-428, -234, -79, -45], "600 K": [-165, -315, -153, -76], "900 K": [-103, -166, -213, -97]}}, "conductivity_over_relaxation_time_1e18_per_ohm_m_s": {"300 K": [0.052, 0.52, 5.1, 38], "600 K": [0.086, 0.51, 4.9, 34], "900 K": [0.45, 0.63, 4.4, 30]}, "conductivity_over_relaxation_time_by_axis_1e18_per_ohm_m_s": {"best conducting": {"300 K": [0.066, 0.66, 6.1, 48], "600 K": [0.096, 0.62, 5.6, 43], "900 K": [0.54, 0.68, 4.9, 37]}, "second": {"300 K": [0.054, 0.54, 5.2, 34], "600 K": [0.082, 0.53, 5.2, 31], "900 K": [0.43, 0.64, 4.8, 28]}, "third": {"300 K": [0.036, 0.37, 3.9, 31], "600 K": [0.08, 0.39, 3.9, 28], "900 K": [0.39, 0.56, 3.6, 25]}}, "undoped_seebeck_coefficient_microvolt_per_K": {"300 K": 90, "600 K": 49, "900 K": 37}, "undoped_seebeck_coefficient_with_scattering_by_density_of_states_microvolt_per_K": {"300 K": 204, "600 K": 122, "900 K": 114}, "undoped_seebeck_coefficient_by_axis_microvolt_per_K": {"best conducting": {"300 K": 400, "600 K": 224, "900 K": 165}, "second": {"300 K": -104, "600 K": -65, "900 K": -42}, "third": {"300 K": -130, "600 K": -77, "900 K": -63}}, "undoped_conductivity_over_relaxation_time_1e18_per_ohm_m_s": {"300 K": 0.00063, "600 K": 0.073, "900 K": 0.46}, "undoped_conductivity_over_relaxation_time_by_axis_1e18_per_ohm_m_s": {"best conducting": {"300 K": 0.00075, "600 K": 0.088, "900 K": 0.56}, "second": {"300 K": 0.00064, "600 K": 0.071, "900 K": 0.42}, "third": {"300 K": 0.0005, "600 K": 0.06, "900 K": 0.38}}, "undoped_carriers_of_each_sign_per_cm3": {"300 K": 5300000000000000.0, "600 K": 6.2e+17, "900 K": 4.2e+18}, "fermi_level_above_the_conduction_band_bottom_eV": {"300 K": [-0.06, 0.0, 0.13, 0.42], "600 K": [-0.16, -0.05, 0.11, 0.39], "900 K": [-0.2, -0.13, 0.07, 0.36]}, "conductivity_mass_in_electron_masses": {"300 K": [0.54, 0.54, 0.55, 0.75], "600 K": [0.55, 0.55, 0.57, 0.82], "900 K": [0.61, 0.61, 0.64, 0.94]}, "seebeck_mass_in_electron_masses": {"300 K": [0.56, 0.56, 0.56, 1.6], "600 K": [0.58, 0.58, 0.64, 1.3], "900 K": [0.68, 0.68, 0.74, 1.1]}, "highest_power_factor_over_relaxation_time_1e10_W_per_m_K2_s": {"300 K": 8.3, "600 K": 19, "900 K": 28}, "doping_at_that_power_factor_per_cm3": {"300 K": 1e+21, "600 K": 9e+20, "900 K": 6e+20}, "seebeck_coefficient_at_that_power_factor_microvolt_per_K": {"300 K": -47, "600 K": -78, "900 K": -113}, "with_a_coefficient_of_at_least_100_microvolt_per_K": {"highest_power_factor_over_relaxation_time_1e10_W_per_m_K2_s": {"300 K": 3.2, "600 K": 14}, "doping_at_that_power_factor_per_cm3": {"300 K": 3e+19, "600 K": 3e+20}, "seebeck_coefficient_at_that_power_factor_microvolt_per_K": {"300 K": -136, "600 K": -101}}, "gap_of_these_bands_eV": 0.39}, "ground_state": {"method": "r²SCAN+rVV10", "program": "dft", "energy_above_hull_meV_per_atom": 9, "magnetic_order": "none"}, "notes_on_the_results": {"notes": ["The undoped crystal's own electrons and holes change the coefficient by 10 μV/K or more up to 10¹⁸ per cm³ at 600 K and up to 10¹⁹ at 900 K, and the second set's often at heavier doping and lower temperature too. Those values hang on the gap, and on giving electrons and holes the same relaxation time. r²SCAN usually makes a gap too narrow. HSE06 gives these bands a gap of 0.81 eV.", "The bands have a gap of 0.39 eV, against a gap of 0.40 eV without spin–orbit coupling.", "Within 0.3 eV of their bottom, the conduction bands have minima at the zone-boundary point k = (0, 1, 0) (one valley) and at Γ (one valley, 0.18 eV higher). Here k is in the reciprocal axes of the conventional cell. Valleys with a barrier of under 15 meV between them count as one.", "The highest power factor is sought among the dopings of 10¹⁷ to 10²¹ per cm³ that give the coefficient the carriers' own sign, and leave the Fermi level within 0.5 eV of the gap. At 300 K it is still rising at one of those limits. At 300 and 600 K its coefficient is under 100 μV/K in size, so the carriers' own conduction of heat would leave a poor thermoelectric."]}, "run_times": {"this_property": ["r²SCAN single point, 2 runs (8 atoms): 13 s (45 k-points) and 34 s (180 k-points) on 4 vCPUs (AMD EPYC).", "r²SCAN single point with band energies (8 atoms, 96 k-points, bands at 150 k-points): 18 s on 16 vCPUs (AMD EPYC).", "r²SCAN single point with band energies (8 atoms, 96 k-points, bands at 5 k-points): 22 s on 4 vCPUs (AMD EPYC).", "r²SCAN+SOC single point with band energies, 3 runs (8 atoms, 100 k-points): from 37 s (bands at 74 k-points) to 45 s (bands at 89 k-points) on 16 vCPUs (AMD EPYC), summing to 2.0 min.", "BoltzTraP2, band interpolation and Boltzmann transport (8 atoms, 4 bands, 194 irreducible k-points): 4 s on 4 vCPUs (AMD EPYC).", "BoltzTraP2, band interpolation and search for valleys (8 atoms, 4 bands, 194 irreducible k-points): 3 s on 4 vCPUs (AMD EPYC).", "Together these used 42 vCPU-minutes."]}}